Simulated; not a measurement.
{"formula": "Mg2CdS3", "space_group": "Fdd2", "property": "point defect", "of": {"defect": "Cd on S's site", "site": ["S", "16b", 0.0003, 0.2464, 0.3703]}, "method": {"name": "HSE06 supercell at one k-point, with the atoms held where r²SCAN left them after a search in PBEsol, and corrected for its size", "program": "VASP 6.6.1, with our DFT code for the band gap and the permittivities, and pydefect 0.10.1 for the correction"}, "notes": ["Only the nearest neighbours are listed, so longer bonds may be left out.", "The remaining notes are on the crystal's structure and ground state.", "The gap in r²SCAN is typically 20 to 30% too narrow, by our tests."], "caution": "Some of these results are doubtful; see the notes after them.", "values": {"host_band_gap_eV": 3.57, "stable_charges": [2, 1, 0], "further_charges_may_be_stable": true, "transition_levels": [{"charges": "+2/+1", "above_valence_band_eV": 2.41, "below_conduction_band_eV": 1.17}, {"charges": "+1/0", "above_valence_band_eV": 2.68, "below_conduction_band_eV": 0.89}]}, "structure": {"cell": {"a": 8.102, "b": 24.308, "c": 11.464}, "sites": [["Mg", "8a", 0, 0, 0], ["Mg", "8a", 0, 0, 0.4994], ["Mg", "16b", 0.0008, 0.166, 0.4989], ["Cd", "16b", 0.0007, 0.3319, 0.4992], ["S", "16b", 0.0003, 0.2464, 0.3703], ["S", "16b", 0.0077, 0.0814, 0.8751], ["S", "16b", 0.0073, 0.4171, 0.8775]], "relaxed_in": "r²SCAN", "starting_structure": "a calculated one from the Alexandria database"}, "ground_state": {"method": "r²SCAN", "program": "our DFT code", "energy_above_hull_meV_per_atom": 21, "magnetic_order": "none"}, "notes_on_the_results": {"notes": ["Charges from +2 to −4 were calculated, in a supercell of 72 atoms whose images lie 11.5 Å apart. There, at one mean-value k-point, away from Γ, VASP relaxed 26 defect structures with PBEsol, and then, with r²SCAN, the best at each charge that the defect held. A relaxation stops, often at its first step in the second functional, once it is predicted to gain under 4 meV more in the first or 8 meV in the second, and that gain is counted. One that runs out of steps may have up to 50 meV left. The size correction (after Kumagai and Oba) uses a static permittivity of 7.0 to 7.1 by axis. Of three sites it is on the one that is lowest at a charge of −4, by 0.27 and 0.30 eV in PBEsol. Its other charges were started only there, and on another site its levels may differ.", "VASP then ran HSE06 on five of the defect's structures and on the perfect cell, with the atoms held. Those are the states that were stable in r²SCAN or might become so, and the hybrid hasn't tested any other charge. The valence-band top is the perfect cell's highest level, moved by r²SCAN's step from its k-point to the true top, and the gap of 3.6 eV is HSE06's by our DFT code.", "As the Fermi level rises through the gap, the defect's charge seems to go from +2 to +1, then 0. (+2/+1) lies 2.41 eV above the valence-band top and 1.17 eV below the conduction-band bottom. (+1/0) lies 2.68 eV above the valence-band top and 0.89 eV below the conduction-band bottom. No negative state was found to be stable in the gap (though the crossing (0/−1) lies only 0.10 eV inside the conduction band).", "Counting from the valence-band top, the study from r²SCAN's energies, in the same gap, has (+2/+1) at 2.30 eV; (+1/0) at 2.63 eV.", "At a charge of 0, it has 1 Cd at 2.69 Å, 3 Mg at 2.75 to 3.03 Å and 1 S at 3.22 Å, where S had 3 Mg at 2.45 Å and 1 Cd at 2.55 Å, and lies 0.6 Å off the site, and one Cd atom has moved 1.0 Å off its site. At a charge of +1, with one unpaired electron and 55% of the atoms' spin on two Cd, it has 1 Cd at 2.77 Å and 3 Mg at 2.85 to 3.09 Å, where S had 3 Mg at 2.45 Å and 1 Cd at 2.55 Å, and lies 0.5 Å off the site, and 2 Mg atoms have moved 0.6 to 0.7 Å away from the defect's site. At a charge of +2, it has 1 Cd at 3.03 Å and 3 Mg at 3.12 to 3.19 Å, where S had 3 Mg at 2.45 Å and 1 Cd at 2.55 Å, and 3 Mg atoms have moved 0.6 to 0.7 Å away from the defect's site.", "The study in r²SCAN has these doubts, which the hybrid hasn't tested. A separate search, for the crystal's doping limits, found this defect lower, with a formation energy at the valence-band top of −1.62 eV at a charge of +4, −1.56 eV at +3, −1.24 eV at +2, 0.99 eV at +1 and 7.09 eV at −1, though perhaps on another site. So a stable charge or a level may be missing or wrong here.", "HSE06 often makes so wide a gap too narrow, by a few tenths of an eV or, in the widest, by over 2 eV, so levels may lie further from one edge or both than is given, and one just inside the true gap may be missed."], "on_the_method": {"known_error": "This sort of defect wasn't checked systematically, but donors' levels deeper than 0.1 eV were 0.3 eV from measured ones on average, and anion vacancies' 0.5 eV."}}, "run_times": {"this_property": ["Our DFT code, r²SCAN single point (24 atoms, 25 k-points): 18 s on 4 vCPUs (Intel Xeon 6975P-C).", "Our DFT code, HSE06 single point (24 atoms, 15 k-points): 1.9 min on 16 vCPUs (Intel Xeon).", "Our DFT code, r²SCAN single point with band energies (24 atoms, 32 k-points, bands at 4 k-points): 29 s on 4 vCPUs (Intel Xeon 6975P-C).", "Our DFT code, r²SCAN DFPT Γ-point phonons, permittivity and Born charges with their ground state (24 atoms, 25 k-points, further k-points of its own for the field's response): 98 s on 16 vCPUs (AMD EPYC).", "pydefect, finite-size charge corrections, 32 runs: 2 to 4 s each on 4 vCPUs, summing to 80 s.", "Its runs, timed or not, include those on the perfect crystal, and the semilocal search for the defect's structures."]}}